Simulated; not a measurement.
{"formula": "RbBa2BiO5", "space_group": "Immm", "property": "lattice thermal conductivity", "of": {"temperature_K": 600}, "method": {"name": "the phonons' Boltzmann equation with three-phonon, four-phonon and isotope scattering, and wave-like tunnelling between branches, on forces from r²SCAN", "program": "The DFT code, phono3py 4.13 and FourPhonon 1.3, with our own scripts for the force constants", "known_error": "In our tests near 300 K, some in PBEsol, crystals that were too anharmonic for this method or had imaginary modes came out at 0.3 to 4 times the measured value."}, "notes": ["The crystal is taken as perfectly ordered, and any mixing of its elements on one kind of site, as in a solid solution, would usually lower the conductivity, and greatly if their masses differ widely.", "An element's sites are numbered in the order in which the structure lists them.", "Wavevectors q are in the reciprocal axes of the conventional cell.", "The vibrations are calculated without spin–orbit coupling, which can shift them with such heavy atoms.", "The remaining notes are on the crystal's structure and ground state.", "The gap in r²SCAN is typically 20 to 30% too narrow, by our tests."], "caution": "Some of these results are doubtful; see the notes after them.", "values": {"conductivity_W_per_m_K": null}, "structure": {"cell": {"a": 4.304, "b": 6.557, "c": 12.162}, "sites": [["Rb", "2a", 0, 0, 0], ["Ba", "4j", 0.5, 0, 0.2757], ["Bi", "2c", 0.5, 0.5, 0], ["O", "2d", 0.5, 0, 0.5], ["O", "8l", 0, 0.2171, 0.3715]], "relaxed_in": "r²SCAN", "starting_structure": "a calculated one from the Alexandria database"}, "ground_state": {"method": "r²SCAN", "program": "dft", "energy_above_hull_meV_per_atom": 0, "magnetic_order": "none"}, "notes_on_the_results": {"notes": ["The conductivity isn't settled, since at 600 K the calculated widths of its phonons are on average 16.2% of their frequencies, counting none as over 100%, and we trust this perturbation theory only up to 8%. Without four-phonon scattering, whose calculated rates are unsure once they are so high, the mean width would be 7.0%. The fitted force constants give no imaginary phonon.", "The solution itself came to 1.01 W/(m K), as a mean over directions. That and the figures below may be far off, and count as no values. In our tests, crystals that were too anharmonic mostly came out at 0.4 to 0.9 times their measured conductivities, but CuI at 4 times. The force constants were fitted to the forces in 132 randomly displaced supercells, with Born charges found by perturbation theory with r²SCAN.", "By direction, the solution came to 1.22 W/(m K) along a, 0.91 along b and 0.91 along c.", "The heat capacity is 2.10 MJ/(m³ K). In displacements as large as classical thermal motion's, the cubic forces are 23% of the harmonic ones. The strongest bonds set that figure, which says little of a loosely held atom. Over all the modes, most of which carry little heat, the phonons' widths are on average 16.2% of their frequencies, and would be 7.0% without four-phonon scattering. Four-phonon collisions make 30% of the scattering of those that carry the heat.", "Half of the heat is carried by phonons below 55 cm⁻¹, and nine tenths below 349, in a spectrum that reaches 620 and whose widest gap runs from 394 to 428. Half is carried by free paths of over 2.8 nm, in modes that hold 1.7% of the heat capacity. Half is carried by phonons that are faster than 2.3 km/s, and half by those that live longer than 1.4 ps. These medians follow whichever modes still carry the heat, so more scattering can raise them.", "By frequency, in steps of 50 cm⁻¹ from zero, the shares of the heat are 47, 17, 6, 4, 5, 5, 6, 2, 1 and 5%, with 2% above 500. By branch, counted from the lowest at each wavevector, the first 6 carry 14, 24, 13, 3, 4 and 4%, and the other 21 together 39%.", "These are the 8 modes with the largest shares of the heat on this mesh of 1,170 wavevectors, each with its number of equivalent wavevectors, its frequency, speed and lifetime, and their joint share: branch 3 at q = (0, 1/9, 0), ×2, 24 cm⁻¹, 4.1 km/s, 13 ps, 2.4%; branch 1 at q = (0, 0, 1/5), ×2, 12 cm⁻¹, 2.2 km/s, 43 ps, 2.3%; branch 2 at q = (1/13, 1/9, 1/5), ×8, 26 cm⁻¹, 2.5 km/s, 9.7 ps, 2.2%; branch 2 at q = (0, 1/9, 1/5), ×4, 19 cm⁻¹, 2.3 km/s, 20 ps, 2.1%; branch 2 at q = (1/13, 1/9, 0), ×4, 22 cm⁻¹, 2.6 km/s, 14 ps, 1.9%; branch 3 at q = (0, 0, 1/5), ×2, 28 cm⁻¹, 5.0 km/s, 6.9 ps, 1.8%; branch 2 at q = (1/13, 0, 1/5), ×4, 22 cm⁻¹, 2.5 km/s, 14 ps, 1.7%; branch 2 at q = (0, 0, 1/5), ×2, 13 cm⁻¹, 2.3 km/s, 28 ps, 1.6%. The modes nearest Γ also stand for the longer waves that the mesh misses, so their shares, and those of the lowest frequencies, depend on the mesh. The four-phonon rates are sampled at random, so the lifetime and share of a mode that is scattered mostly that way can be far off.", "It would be 52% higher without four-phonon scattering, the same with one isotope of each element, and the same by relaxation times, which treat every collision as resisting the flow. Tunnelling between modes gives 33% of it, or 0.33 W/(m K), which is left out of the shares of the heat above. Our own correction for the longest sound waves, which phono3py's mesh samples poorly, gives 7% of the conductivity. In grains of 100 nm, whose walls scatter every phonon, it is 0.94 W/(m K), or 93% as much. That includes 0.33 W/(m K) of tunnelling, which was calculated again with the walls' scattering added to the modes' widths. Of the heat in those grains, tunnelling aside, half is carried below 75 cm⁻¹ and nine tenths below 357, and the lowest three branches carry 45%. With tunnelling, the conductivity within such a grain is 1.15 W/(m K) along a, 0.84 along b and 0.81 along c. Tunnelling isn't calculated again for the mean values without four-phonon scattering and with one isotope of each element, but is held at 0.33 W/(m K).", "By the fitted force constants, the lowest optical mode at Γ is 46 cm⁻¹, moving the atoms mostly along a, with 87% of its kinetic energy on Rb; and the lowest mode of the waves that double the cell, at q = (0, 1/2, 1/2), is 37 cm⁻¹, moving the atoms mostly along a, with 43% of its kinetic energy on Bi, 40% on Ba and 17% on O (13% on O2). Under 40 cm⁻¹ the fit can be off by tens of cm⁻¹, and can hide a weak instability. A mode can be low because its atoms are heavy, so these shares needn't show which atom is held most loosely.", "At 600 K its phonons are strongly damped. Heat then also shifts their frequencies, which is left out, and can change the value by a third or more.", "A separate calculation of its harmonic spectrum, by frozen waves, found no imaginary mode at its own wavevectors."]}, "run_times": {"this_property": ["Drawing of randomly displaced supercells: 1 s on 4 vCPUs (Intel Xeon).", "r²SCAN single point, 106 runs: from 5 s (36 atoms, 12 k-points) to 39 s (45 atoms, 12 k-points) on 16 vCPUs, summing to 16 min.", "r²SCAN single point, 30 runs (27 atoms): from 9 s (12 k-points) to 17 s (18 k-points) on 4 vCPUs (AMD EPYC), summing to 7.0 min.", "r²SCAN DFPT permittivity and Born charges with their ground state (9 atoms, 96 k-points, further k-points of its own for the field's response): 13 s on 16 vCPUs (Intel Xeon).", "phono3py and FourPhonon, phonon Boltzmann transport with three-phonon scattering and randomly sampled four-phonon processes, after a fit of force constants to given forces (9 atoms, 1,170 three-phonon q-points): 3.8 min on 16 vCPUs (AMD EPYC).", "Together these used 5.8 vCPU-hours."]}}